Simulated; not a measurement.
{"property": "binding energies and charge levels of a defect pair", "host": "β-Si₃N₄", "formula": "Si3N4", "space_group": "P6_3/m", "defect": "Ge on a site of Si next to an interstitial O", "symbol": "Ge_Si–O_i", "method": "The defects' values and the gaps are calculated by DFT, and not measured. The main ones are the hybrid HSE06's, with PBE0's and r²SCAN's beside them where those were obtained. The program is the DFT code, a plane-wave PAW code, at 420 eV, with one mean-value k-point in each supercell. In every functional the cell is held at r²SCAN's lattice, and the host's sites and the distances between them are r²SCAN's. At each charge r²SCAN relaxed many starts in the small cell (sites, bonds made or broken, spins and random moves), and the best of those in the main cell. HSE06 then relaxed the best few at the charges that might be stable, with further starts where a carrier might settle on one atom. PBE0, whose gap is wider, relaxed HSE06's lowest states again. Charged cells have Kumagai and Oba's correction (Phys. Rev. B 89, 195205), by our own code, with the static permittivity. Band edges are the perfect crystal's in the same functional, a hybrid's from a coarse mesh plus r²SCAN's change to a fine one, and they aren't shifted to the measured gap. As a check of the size, r²SCAN's lowest structures were relaxed again in the large cell. There is no spin–orbit coupling, dispersion term or vibrational energy. Each run's spin is collinear and fixed. Open shells with no net spin were tried only on dangling bonds in a covalent crystal, or where some moments had turned over by themselves. Holes on separate anions were mostly tried only with parallel spins, so their net spin is undecided.", "known_error": "Against 60 measured levels of pairs, most of them in Si and none a deep one in an oxide, this method's HSE06 missed by 0.09 eV on average and by at most 0.42, so close levels or spins may be in the wrong order, and 14 of the 60 came out metastable or at or beyond a band's edge. Against 18 measured binding energies HSE06 missed by 0.21 eV on average and by at most 0.74, nearly always binding too strongly. Other functionals' values weren't checked against measurements. Levels in wide-gap oxides and nitrides are probably less sure, since they move with the share of exact exchange. The large cell moved about 95% of r²SCAN's levels and bindings by 0.09 eV or less, though it tends to move a layered host's further. Searching 61 defects again, with three times the random moves, found a lower state in HSE06 for 5 of them, by 0.2 to 0.5 eV, and at 7 of 183 stable charges.", "definitions": "The two parts are nearest neighbours of their kinds of site, and an interstitial lies beside its partner or on an atom beside it. A binding energy is the separate parts' energy less the pair's, so it's positive where they attract. At a fixed charge the parts share it in the cheapest way that their counted states allow, which may leave a hole (h⁺) or an electron (e⁻) to the crystal. At a given Fermi level each has its own stable charge, and electrons come and go at that level. A neutral defect is the lowest of its neutral state and its charged ones with their carriers given to the crystal, at the band's edge or self-trapped. Each charge has the lowest sites, shape and spin that were found for it, so a level may join states on unlike sites. Levels are thermodynamic. Stable charges, structures and unlabelled values are HSE06's. A level at or just beyond an edge is of a localised state, and may lie inside the real gap, above all where HSE06's is too narrow. Another functional's values are for the same charges, from its own valence band, and may lie outside its own gap. They're left out where no such state was obtained in it, or its lowest isn't counted. A state isn't counted if a carrier has over 30% of its weight spread on the far half of the atoms, so shallow, hydrogen-like levels are missing, and such a donor or acceptor shows as charged across the gap. Nor is one in which the host breaks down at an extreme charge, by joining its anions with more holes than the parts bring or by further atoms leaving their sites, though most that have a milder charge's shape do count, as do most pairs with v_O at +2. Such states weren't searched in full. A state's energy is its cell's less the perfect cell's, with its electrons exchanged at the valence band's top and no reservoir for its atoms. Its nearest atoms are in Å from its middle. An atom's moment is the spin in its share of the cell, which can be a neighbour's dangling bond's. A small v is a vacancy.", "notes_with_values_in_HSE06_unless_they_name_another_method": ["Some of these results are doubtful; see the notes after them."], "band_gap_eV": {"HSE06": 5.78, "PBE0": 6.54, "r2SCAN": 4.99}, "binding_energies": {"at_fixed_charge": [{"reaction": "Ge_Si(0) + O_i(0) → Ge_Si–O_i(0)", "binding_eV": {"HSE06": 0.01, "PBE0": 0.01, "r2SCAN": 0.01, "r2SCAN_in_the_large_cell": 0.01}}, {"reaction": "Ge_Si(0) + O_i(-2) → Ge_Si–O_i(-2)", "binding_eV": {"HSE06": 0.17, "PBE0": 0.17, "r2SCAN": 0.21, "r2SCAN_in_the_large_cell": 0.22}}], "by_fermi_level_in_HSE06": [{"fermi_level": "the valence band's top", "reaction": "Ge_Si(0) + O_i(+1) + e⁻ → Ge_Si–O_i(0)", "binding_eV": {"HSE06": -0.07}}, {"fermi_level": "mid-gap", "reaction": "Ge_Si(0) + O_i(-2) → Ge_Si–O_i(-2)", "binding_eV": {"HSE06": 0.17}}, {"fermi_level": "the conduction band's bottom", "reaction": "Ge_Si(-2) + O_i(-2) → Ge_Si–O_i(-2) + 2 e⁻", "binding_eV": {"HSE06": -1.89}}], "between_neutral_defects_in_HSE06": {"binding_eV": {"HSE06": 0.01}, "with_their_carriers_in_the_crystal": []}}, "stable_charges_in_HSE06": [0, -2], "charge_transition_levels": [{"transition": "(0/-2)", "above_valence_band_eV": {"HSE06": 2.39, "PBE0": 2.78, "r2SCAN": 1.68, "r2SCAN_in_the_large_cell": 1.66}, "below_conduction_band_in_HSE06_eV": 3.38}], "levels_of_metastable_charges_between": [{"transition": "(0/-1)", "above_valence_band_eV": {"HSE06": 2.54, "r2SCAN": 1.73}, "below_conduction_band_in_HSE06_eV": 3.24}, {"transition": "(-1/-2)", "above_valence_band_eV": {"HSE06": 2.25, "r2SCAN": 1.63}, "below_conduction_band_in_HSE06_eV": 3.52}], "parts_alone": {"Ge_Si": {"stable_charges_in_HSE06": [0, -2], "charge_transition_levels": [{"transition": "(0/-2)", "above_valence_band_eV": {"HSE06": 4.74, "PBE0": 5.13, "r2SCAN": 4.03, "r2SCAN_in_the_large_cell": 4.03}, "below_conduction_band_in_HSE06_eV": 1.03}], "levels_of_metastable_charges_between": [{"transition": "(0/-1)", "above_valence_band_eV": {"HSE06": 5.65, "r2SCAN": 4.94}, "below_conduction_band_in_HSE06_eV": 0.13}, {"transition": "(-1/-2)", "above_valence_band_eV": {"HSE06": 3.84, "r2SCAN": 3.12}, "below_conduction_band_in_HSE06_eV": 1.94}]}, "O_i": {"stable_charges_in_HSE06": [1, 0, -2], "charge_transition_levels": [{"transition": "(+1/0)", "above_valence_band_eV": {"HSE06": 0.08, "PBE0": 0.46, "r2SCAN": -0.55, "r2SCAN_in_the_large_cell": -0.53}, "below_conduction_band_in_HSE06_eV": 5.7}, {"transition": "(0/-2)", "above_valence_band_eV": {"HSE06": 2.48, "PBE0": 2.86, "r2SCAN": 1.78, "r2SCAN_in_the_large_cell": 1.76}, "below_conduction_band_in_HSE06_eV": 3.3}], "levels_of_metastable_charges_between": [{"transition": "(0/-1)", "above_valence_band_eV": {"HSE06": 2.54, "PBE0": 2.92, "r2SCAN": 1.73, "r2SCAN_in_the_large_cell": 1.73}, "below_conduction_band_in_HSE06_eV": 3.24}, {"transition": "(-1/-2)", "above_valence_band_eV": {"HSE06": 2.41, "PBE0": 2.8, "r2SCAN": 1.82, "r2SCAN_in_the_large_cell": 1.79}, "below_conduction_band_in_HSE06_eV": 3.36}]}}, "states": [{"method": "HSE06", "charge": 2, "stable_for_fermi_levels_eV": null, "net_spin_μB": 0, "structure": "One O lies 0.81 Å from a 3-fold site of N, with 1 N at 1.25 Å and 1 Si at 1.71 Å. One Ge lies 0.32 Å from a 4-fold site of Si, with 4 N at 1.77 to 2.00 Å. Those two atoms are 2.71 Å apart. Of the host's other atoms, these have drawn apart: Si–N from 1.73 to 2.74 Å.", "energy_eV": {"HSE06": -4219.087}, "of_which_Kumagai_Oba_correction_eV": 1.072}, {"method": "HSE06", "charge": 1, "stable_for_fermi_levels_eV": null, "net_spin_μB": 1, "structure": "One O lies 0.85 Å from a 3-fold site of N, with 1 N at 1.29 Å and 1 Si at 1.65 Å. One Ge lies 0.33 Å from a 4-fold site of Si, with 4 N at 1.78 to 1.90 Å. Those two atoms are 2.43 Å apart. Of the host's other atoms, these have drawn apart: Si–N from 1.73 to 2.71 Å. Its largest moments, in μB, are 0.60 on N and 0.22 on O.", "energy_eV": {"HSE06": -4219.824}, "of_which_Kumagai_Oba_correction_eV": 0.324}, {"method": "HSE06", "charge": 0, "stable_for_fermi_levels_eV": [0.0, 2.39], "net_spin_μB": 0, "structure": "One O lies between the sites, with 1 N at 1.47 Å and 1 Si at 1.81 Å. One Ge lies on a 4-fold site of Si, with 4 N at 1.79 to 1.87 Å. Those two atoms are 2.58 Å apart.", "energy_eV": {"HSE06": -4219.823}, "of_which_Kumagai_Oba_correction_eV": 0, "nearest_atoms": ["O 0.77 -0.69 -0.78", "Ge -0.77 0.69 0.78", "N -0.65 -0.28 -0.82", "N -2.21 1.75 0.71", "N 0.70 1.73 0.72", "Si -0.38 -2.09 -0.76", "N -0.69 -0.38 2.25"], "next_state_found": {"method": "HSE06", "higher_by_eV": {"HSE06": 0.15}, "net_spin_μB": 0, "structure": "One O lies between the sites, with 1 N at 1.49 Å and 1 Ge at 1.96 Å. One Ge lies on a 4-fold site of Si, with 4 N at 1.82 to 1.95 Å and 1 O at 1.96 Å. Those two atoms are 1.96 Å apart."}}, {"method": "HSE06", "charge": -1, "stable_for_fermi_levels_eV": null, "net_spin_μB": 1, "structure": "One O lies between the sites, with 1 Si at 1.76 Å and 1 N at 2.17 Å. One Ge lies on a 4-fold site of Si, with 4 N at 1.82 to 1.83 Å. Those two atoms are 2.71 Å apart. Its largest moments, in μB, are 0.75 on O and 0.20 on N.", "energy_eV": {"HSE06": -4217.287}, "of_which_Kumagai_Oba_correction_eV": 0.111}, {"method": "HSE06", "charge": -2, "stable_for_fermi_levels_eV": [2.39, 5.78], "net_spin_μB": 0, "structure": "One O lies between the sites, with 1 Si at 1.60 Å and 1 Ge at 2.08 Å. One Ge lies 0.34 Å from a 4-fold site of Si, with 4 N at 1.83 to 2.00 Å and 1 O at 2.08 Å. One Si lies between the sites, with 1 O at 1.60 Å and 3 N at 1.73 to 1.76 Å. A 4-fold site of Si is empty, 2.75 Å from the O, 4.34 Å from the Ge and 1.15 Å from the Si.", "energy_eV": {"HSE06": -4215.036}, "of_which_Kumagai_Oba_correction_eV": 0.645, "nearest_atoms": ["O -0.87 0.05 0.00", "Ge -1.10 2.11 0.00", "Si 0.50 -0.78 0.00", "N 0.01 -2.44 0.00", "N 1.36 -0.35 1.46", "N 1.36 -0.35 -1.47", "N 2.92 -2.46 0.00", "N -2.04 1.94 1.56", "N -2.04 1.94 -1.56", "N 0.73 1.98 0.00", "N -0.94 4.10 0.00"], "next_state_found": {"method": "HSE06", "higher_by_eV": {"HSE06": 0.06}, "net_spin_μB": 0, "structure": "One Si lies between the sites, with 1 O at 1.60 Å and 3 N at 1.74 to 1.77 Å. One O lies between the sites, with 1 Si at 1.60 Å and 1 Ge at 2.19 Å. One Ge lies 0.30 Å from a 4-fold site of Si, with 4 N at 1.82 to 1.97 Å and 1 O at 2.19 Å. A 4-fold site of Si is empty, 1.17 Å from the Si, 2.77 Å from the O and 4.38 Å from the Ge."}}], "search": {"charges_tried": [-6, -5, -4, -3, -2, -1, 0, 1, 2, 3, 4], "r2SCAN_relaxations_in_the_small_cell": 739, "r2SCAN_relaxations_in_the_main_cell": 83, "HSE06_relaxations": 35}, "host_crystal": {"lattice": "relaxed in r²SCAN", "primitive_cell_Å": ["0.0000 0.0000 -2.9056", "3.8027 -6.5865 0.0000", "-7.6055 0.0000 0.0000"], "atoms_Å": ["Si -4.0126 -3.9121 -2.1792", "Si 0.2099 -2.6744 -0.7264", "Si 1.3817 -5.4311 -0.7264", "Si -5.1844 -1.1554 -2.1792", "Si -2.2112 -1.5190 -2.1792", "Si -1.5916 -5.0676 -0.7264", "N -3.8027 -2.1955 -2.1792", "N 0.0000 -4.3910 -0.7264", "N -2.4278 -4.6168 -2.1792", "N -1.3750 -1.9697 -0.7264", "N -4.8211 -4.4109 -0.7264", "N 1.0184 -2.1756 -2.1792", "N 1.4094 -6.3806 -2.1792", "N -5.2121 -0.2059 -0.7264"], "static_permittivity_in_r2SCAN_xx_yy_zz": [7.7, 7.7, 7.7], "supercells": {"small": {"atoms": 84, "nearest_image_Å": 9.6}, "main": {"atoms": 168, "nearest_image_Å": 13.2, "matrix": [[0, 2, 1], [0, 1, -1], [-4, -1, 0]], "k_point": [0.105, -0.188, -0.292]}, "large": {"atoms": 336, "nearest_image_Å": 16.3}}}, "notes_on_the_results": {"notes_with_values_in_HSE06_unless_they_name_another_method": ["Ge_Si–O_i(-2) has more of the host's atoms off their sites than at 0, so its further carriers may be held by the rearranged host as much as by the defect.", "As the cell gives it, Ge_Si–O_i would also take the charge -4 within 0.3 eV of the conduction band. That isn't counted, as those electrons may be the host's own, and so may those of any level as near to that band.", "Ge_Si–O_i(-4) has a state in which atoms of the host have left their sites, which isn't counted, whether the host or a guest holds the further electrons. It would lie under the more positive charges for a Fermi level above 5.63 eV.", "Ge_Si–O_i(+2) has a state in which atoms of the host have joined or left their sites to take the further holes, which isn't counted. It would lie under the less positive charges for a Fermi level below 0.11 eV.", "O_i(-2) has more of the host's atoms off their sites than at 0, so its further carriers may be held by the rearranged host as much as by the defect."]}, "run_times": ["search of many r²SCAN relaxations, four at a time, in the small cell, 15 runs (84 to 85 atoms): 603 to 1,650 s each on 16 vCPUs (AMD EPYC).", "r²SCAN relaxation, in the main cell, 84 runs: 44 to 247 s each on 8 vCPUs (AMD EPYC, Intel Xeon).", "HSE06 band edges, in the primitive cell (14 atoms): 13 s on 32 vCPUs (AMD EPYC).", "r²SCAN band edges, in the primitive cell, 2 runs (14 atoms): 4 to 16 s each on 32 vCPUs (AMD EPYC).", "HSE06 relaxation, in the main cell, 36 runs: 5 to 29 s each on one H100.", "HSE06 relaxation, in the main cell, which ended unfinished: 15 s on one H100.", "r²SCAN relaxation, in the large cell: 35 s on 32 vCPUs (AMD EPYC).", "r²SCAN relaxation, in the large cell, 4 runs: 5 to 8 s each on one H100.", "PBE0 relaxation, in the main cell, 5 runs: 5 to 9 s each on one H100.", "PBE0 band edges, in the primitive cell (14 atoms): 11 s on 32 vCPUs (AMD EPYC)."]}